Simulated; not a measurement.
{"property": "migration barrier of a dopant or an impurity", "host": "GaP", "host_structure": "zinc-blende", "guest": "Cr", "defect": "interstitial Cr", "charge": 1, "unpaired_electrons": 5, "choice_of_charge": "A rough first look in r²SCAN tried the charges +3, +2, +1 and 0. This one was taken as the lowest of those over part of the gap. It needn't be the stable one at a given Fermi level.", "definition": "The highest point of the lowest path that was found on which the guest can travel without end in at least one direction, counted from the defect's lowest form (a form is a relaxed local minimum), at a fixed charge and spin. As for diffusion in equilibrium, the path needn't pass through that form, though a guest that starts there has to get out of it first. The guest may take a host atom's site while that atom stays beside it (within 3.3 Å for the lowest form, unless the path has a lower one, and about 4.7 Å on the way, or 0.3 Å more in the larger cell). It leaves out the energy to form the defect, and any trapping at others.", "method": "Plane-wave PAW DFT in our DFT code, on the host's r²SCAN lattice, with the supercell fixed and all atoms free. Forms were relaxed from many starts and joined by climbing-image elastic bands, in r²SCAN at 420 eV, in 64 sites with 2×2×2 k-points. The search then went on from its low forms and hops in 216 sites with one mean-value k-point. In all it took 44 relaxations and 10 bands in r²SCAN. r²SCAN's barrier is from single points on the deciding structures, at 520 eV with 2×2×2 k-points. HSE06's adds to each of those the change from r²SCAN to HSE06 in the 64-site cell, where both relaxed the forms and the bands. HSE06 had no search of its own. The number of unpaired electrons was held, and a path on which it changes could be lower. A charged cell has a uniform background, and no correction, which would nearly cancel in a barrier. There is no zero-point, thermal, spin–orbit or added dispersion term.", "known_errors": "Against measured barriers of interstitials, r²SCAN missed 13 in covalent semiconductors, mostly silicon, by 0.11 eV on average (at worst 0.75 too low); 5 of H, Li and He in TiO₂, SnO₂ and In₂O₃ by 0.42 eV on average (at worst 1.15 too low); and 10 loosely measured ones, most in nitrides, by 0.43 eV on average (at worst 1.15 too low). HSE06 did about as well. None was of a halogen or in HfO₂, ZrO₂ or Al₂O₃, and a measured barrier can include trapping or be along a harder direction. The search can miss a lower form or path. A second one, with other random starts and twice the effort, moved 3 of 97 barriers by over 0.1 eV. VASP, on the same structures, came within 0.02 eV of 18 r²SCAN barriers of closed-shell defects in hosts with a gap, on average, and 0.11 at worst.", "migration_barrier_eV": {"r2SCAN": 0.74, "HSE06": 0.74}, "r2SCAN_barrier_is_for_travel": "in all three dimensions", "directions": {"about": "These are r²SCAN's as relaxed, and those by extent count from form A. Directions and planes are in the conventional cell, and stand for their equivalents, which together may span more dimensions than one path does. All but the lowest had a lighter search, and so are upper bounds.", "r2SCAN_barriers_by_extent_of_travel_eV": {"in all three dimensions": 0.74}}, "path": {"about": "Structures and energies here are r²SCAN's as relaxed, before the final single points, and energies count from form A. A letter stands for all of a form's copies by symmetry, and a hop may be taken either way. Up to five of the lowest forms are listed, with those on the path. Other atoms than those named may lie well off their sites.", "forms": {"A": {"r2SCAN_energy_eV": 0.0, "is": "Cr between the sites. Nearest to the guest are 4 P at 2.43 to 2.44 Å and 6 Ga at 2.80 to 2.81 Å."}, "B": {"r2SCAN_energy_eV": 0.48, "is": "Cr between the sites. Nearest to the guest are 4 Ga at 2.54 to 2.55 Å and 6 P at 2.72 to 2.74 Å."}}, "hops": [{"hop": 1, "between": ["A", "B"], "largest_moves": "Cr by 2.4 Å", "r2SCAN_energies_along_it_eV": [0.0, 0.34, 0.74, 0.63, 0.52, 0.48], "is_the_highest": true}], "a_sequence_of_hops_that_repeats": [1, 1], "at_the_highest_saddle": "Nearest to the guest are 3 P at 2.38 Å and 3 Ga at 2.49 Å."}, "r2SCAN_as_relaxed_by_sites_in_the_supercell_eV": {"64": 0.75, "216": 0.74, "64, for the larger cell's form and saddle": 0.75}, "structures": {"about": "The cells are the host's r²SCAN ones. The atoms are those within 4.5 Å of the guest, in Å from it, as r²SCAN relaxed them. The saddle needn't lie beside the lowest form.", "space_group": "F-43m (216)", "conventional_cell_ang": [[5.451, 0.0, 0.0], [0.0, 5.451, 0.0], [0.0, 0.0, 5.451]], "supercell_ang": [[0.0, -16.353, 0.0], [-16.353, 0.0, 0.0], [0.0, 0.0, -16.353]], "lowest_form": ["Cr 0.00 0.00 0.00", "P 1.41 -1.40 -1.40", "P -1.40 1.41 -1.40", "P -1.40 -1.40 1.42", "P 1.40 1.41 1.41", "Ga 0.00 0.01 -2.80", "Ga 0.00 -2.80 0.01", "Ga -2.80 0.01 0.01", "Ga 2.81 0.00 0.01", "Ga 0.00 2.81 0.01", "Ga 0.00 0.01 2.81"], "highest_saddle": ["Cr 0.00 0.00 0.00", "P 2.17 0.69 0.69", "P -0.69 -2.17 0.69", "P -0.69 0.69 -2.17", "Ga 0.79 2.23 -0.79", "Ga -2.23 -0.79 -0.79", "Ga 0.79 -0.79 2.23", "Ga -1.99 1.99 1.99", "P -0.65 0.65 3.41", "P -0.65 3.41 0.65", "P -3.41 0.65 0.65", "P 2.06 -2.06 -2.06", "Ga 0.71 -0.71 -3.47", "Ga 0.71 -3.47 -0.71", "Ga 3.47 -0.71 -0.71"]}, "warnings_in_any_run_including_those_set_aside": {"cutoff_below_recommended": "The cutoff of 420 eV is below the recommended 500 eV.", "neb_end_point": "The last end point is at least 0.475 eV higher than another geometry on the same side of the energy maximum, so the barrier from this end point is underestimated."}, "run_times": ["a first look at one charge, with several r²SCAN relaxations side by side, in our DFT code (65 atoms): 1,703 s on 16 vCPUs (AMD EPYC).", "a stretch of the search, which is many r²SCAN relaxations and elastic bands, in our DFT code (65 atoms): 4,840 s on 16 vCPUs (AMD EPYC).", "r²SCAN single point, in our DFT code, 2 runs (65 atoms): 120 to 129 s each on 16 vCPUs (AMD EPYC).", "a stretch of the search, which is many r²SCAN relaxations and elastic bands, in our DFT code (217 atoms): 1,815 s on 32 vCPUs (AMD EPYC).", "r²SCAN single point, at the higher cutoff and on the finer mesh, in our DFT code, 2 runs (217 atoms): 642 to 815 s each on 16 vCPUs (AMD EPYC).", "relaxations in r²SCAN and then in HSE06, in our DFT code (65 atoms): 375 s on 16 vCPUs (AMD EPYC).", "elastic bands in r²SCAN and then in HSE06, with their ends' relaxations, in our DFT code (65 atoms): 1,359 s on 16 vCPUs (AMD EPYC).", "HSE06 single point, in our DFT code (65 atoms): 283 s on 16 vCPUs (AMD EPYC)."]}